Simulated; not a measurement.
{"formula": "Ca2SbS", "space_group": "R-3m", "property": "relaxed structure and formation energy", "method": {"name": "r²SCAN+rVV10", "program": "dft"}, "notes": ["A learned potential took the relaxation's first steps, and DFT finished it. No distortion of lower symmetry was looked for, except any that an order of spins or orbitals brings, so the crystal may be unstable against one.", "The values with spin–orbit coupling rest on a further run, with no atom moved. All the others leave it out.", "The hull is built from a list of measured and predicted phases of these elements, in the same method. Most of those were relaxed by a learned potential and then loosely by DFT, which in a few left the potential's cell as it was.", "The states at the Fermi level are averaged over about 0.1 eV.", "The formation energy is relative to fcc Ca, rhombohedral Sb and orthorhombic S₈.", "Our list of phases has no other structure of this formula, so none was compared."], "caution": "Some of these results are doubtful; see the notes after them.", "structure": {"cell": {"a": 4.027, "c": 22.821}, "sites": [["Ca", "6c", 0, 0, 0.2378], ["Sb", "3a", 0, 0, 0], ["S", "3b", 0, 0, 0.5]], "relaxed_in": "r²SCAN+rVV10", "before_relaxation": {"source": "a calculated one from the Alexandria database", "space_group": "R-3m", "cell": {"a": 4.048, "c": 23.062}, "sites": [["Ca", "6c", 0, 0, 0.2376], ["Sb", "3a", 0, 0, 0], ["S", "3b", 0, 0, 0.5]]}}, "values": {"formation_energy_eV_per_atom": -1.679, "energy_above_hull_meV_per_atom": 108, "cohesive_energy_eV_per_atom": 4.25, "band_gap_eV": 0.0, "states_at_fermi_level_per_eV_per_atom": 0.37, "unenhanced_sommerfeld_coefficient_mJ_per_K2_per_mol_of_atoms": 0.87, "density_g_per_cm3": 3.64, "volume_Å3_per_atom": 26.71, "magnetic_order": "none", "formation_energy_with_spin_orbit_eV_per_atom": -1.682, "band_gap_with_spin_orbit_eV": 0.0, "states_at_fermi_level_with_spin_orbit_per_eV_per_atom": 0.37, "dimensions_of_bonding": 3, "is_polar": false, "nearest_neighbours_Å": {"Ca–S": 2.84, "Ca–Sb": 3.19}, "neighbours": {"Ca": "3 S at 2.84 Å and 3 Sb at 3.19 Å", "Sb": "6 Ca at 3.19 Å [octahedron, angles 78 to 102°]", "S": "6 Ca at 2.84 Å [SCa₆ octahedron]"}, "shortest_distances_of_other_pairs_Å": {"Ca–Ca": 3.99}, "lowest_mixture_of_other_formulas": [{"formula": "CaS", "space_group": "Fm-3m", "share_of_atoms": 0.5, "formation_energy_eV_per_atom": -2.485, "structure_is_from": "the Materials Project"}, {"formula": "CaSb", "space_group": "P-62m", "share_of_atoms": 0.5, "formation_energy_eV_per_atom": -1.09, "structure_is_by_analogy": true}], "energy_above_that_mixture_meV_per_atom": 108}, "notes_on_the_results": {"notes": ["In a separate calculation of its elastic constants at 0 K, a strain lowered the structure's energy, so it came out mechanically unstable. These values are for it undistorted.", "Through its 3 S, Ca shares edges with 3 Ca, and corners with 9 Ca (Ca–S–Ca 90 to 180°). That count leaves out Sb.", "No lower state came from starting with parallel or opposed spins."], "on_the_method": {"known_error": "On compounds with a large volume per atom in our tests, it missed measured formation enthalpies by 0.06 eV per atom and volumes by 1.7% on average. Its competing phases and elements may have used any of our builds. Put on one zero, their energies agreed within 0.13 meV per atom in nine of ten, but about one magnetic run in fifty ended in another state."}}, "run_times": {"relaxation_and_ground_state": ["The learned potential PET-MAD, first guess at the structure, which DFT may not use (4 atoms): 12 s on 4 vCPUs (AMD EPYC).", "r²SCAN+rVV10 single point, 5 runs: from 6 s (4 atoms, 100 k-points, spin-polarised) to 10 s (8 atoms, 196 k-points, spin-polarised, light settings) on 4 vCPUs (AMD EPYC), summing to 38 s.", "r²SCAN+rVV10 single point, 2 runs (8 atoms, 196 k-points, spin-polarised, light settings): 6 to 8 s each on 16 vCPUs (AMD EPYC).", "r²SCAN+rVV10 relaxation (4 atoms, 392 k-points, 5 steps): 15 s on 4 vCPUs (AMD EPYC).", "r²SCAN+rVV10 relaxation (4 atoms, 2,646 k-points, 3 steps): 9 s on 16 vCPUs (AMD EPYC).", "r²SCAN+rVV10 single point with band energies (4 atoms, 400 k-points, bands at 213 k-points): 15 s on 4 vCPUs (AMD EPYC).", "r²SCAN+rVV10 single point with density of states (4 atoms, 1,372 k-points): 14 s on 4 vCPUs (AMD EPYC).", "r²SCAN+rVV10+SOC single point with density of states (4 atoms, 1,372 k-points): 12 s on 16 vCPUs (AMD EPYC).", "Together these used 16 vCPU-minutes."]}}